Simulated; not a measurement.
{"formula": "BaGeO3", "space_group": "P2_12_12_1", "property": "refractive index and optical absorption", "method": {"name": "r²SCAN by independent particles, moved to HSE06's gap, without excitons, local fields, phonons or spin–orbit coupling", "program": "dft", "known_error": "In our tests on 54 crystals with direct gaps over 1.2 eV, it missed the refractive index measured below the gap by 3% on average, while Abbe numbers were about a quarter too high, and absorption near the edge was often only half the measured."}, "notes": ["The remaining notes are on the crystal's structure and ground state.", "A real form can lie above another if it is made at high pressure or temperature. DFT can also misrank two forms, as r²SCAN puts rutile above anatase, and hcp Co above bcc.", "The gap in r²SCAN is typically 20 to 30% too narrow, by our tests."], "structure": {"cell": {"a": 4.625, "b": 5.733, "c": 12.88}, "sites": [["Ba", "4a", 0.2239, 0.1832, 0.3606], ["Ge", "4a", 0.1745, 0.8072, 0.5761], ["O", "4a", 0.2096, 0.2864, 0.9491], ["O", "4a", 0.2371, 0.1025, 0.5884], ["O", "4a", 0.2446, 0.6154, 0.6757]], "relaxed_in": "r²SCAN", "starting_structure": "a calculated one from the Materials Project"}, "values": {"refractive_index_at_long_wavelengths": 1.74, "electronic_permittivity": 3.01, "refractive_index_at_589_nm": 1.76, "refractive_index_at_589_nm_by_polarisation": {"along a": 1.74, "along b": 1.77, "along c": 1.77}, "birefringence_at_long_wavelengths": 0.028, "birefringence_at_589_nm": 0.029, "abbe_number": 49, "onset_of_direct_absorption_at_1_per_μm_eV": 5.62, "onset_above_band_gap_eV": 0.13, "onset_of_direct_absorption_at_10_per_μm_eV": 6.4, "direct_absorption_at_589_nm_per_μm": 0, "efficiency_of_an_ideal_solar_cell_0.5_μm_thick_by_direct_absorption_percent": 0.0}, "measured": ["Measured on BaGeO3 (hexagonal): refractive index 1.726 (at 589 nm, greatest principal value).", "Measured on BaGeO3 (hexagonal): refractive index 1.678 (at 589 nm, least principal value)."], "ground_state": {"method": "r²SCAN", "program": "dft", "energy_above_hull_meV_per_atom": 15, "magnetic_order": "none"}, "notes_on_the_results": {"notes": ["Every transition is moved up by 1.07 eV, which makes the least direct gap 5.55 eV, as in HSE06. The band gap in HSE06 is 5.49 eV, and without phonons nothing is absorbed between the two.", "The transition across r²SCAN's least direct gap, at Γ, is forbidden or nearly so: its Kane energy 2|p|²/m is under 0.01 eV. The first transition at that point whose mean Kane energy is 1 eV or more lies 0.05 eV higher.", "Some polarisation reaches 1 per μm at 5.58 eV, and at 5.81 eV all of them do, a spread of 0.23 eV. By axis, it is first reached at 5.58 eV along a, 5.65 eV along b and 5.81 eV along c.", "Up to 13 eV, the mean ε₂, smoothed, has peaks of 3.6 at 8.1 eV and 3.4 at 10.9 eV.", "The onsets share the error of HSE06's gap. In our tests on crystals other than halides to which it gave 4 to 6 eV, HSE06 missed 14 measured band gaps by 0.4 eV on average, nearly always too narrow, and 28 edges of absorption by as much, either way.", "The remaining notes are on the crystal's structure and ground state.", "The crystal lies 15 meV per atom above another structure of this formula, one from OQMD in space group C2/c."]}, "run_times": {"this_property": ["HSE06 single point with band energies (20 atoms, 18 k-points, bands at 2 k-points): 81 s on 16 vCPUs (Intel Xeon).", "r²SCAN single point with independent-particle optics, 2 runs (20 atoms, 60 k-points): 58 s (1 k-point for the optics, 58 empty bands) and 28 min (89 empty bands) on 4 vCPUs.", "Together these used 2.3 vCPU-hours."]}}